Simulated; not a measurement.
{"formula": "Ca2NiRhGa", "space_group": "Imm2", "property": "orbital make-up of the electronic states", "method": {"name": "r²SCAN, with Löwdin's projections of the states", "program": "our DFT code", "known_error": "In our tests on 61 crystals, our DFT code and VASP agreed within 0.05 eV on a centre and 1 point on a share nine times in ten, but another choice of orbitals often changes a share by 10 to 60% of itself, and typically moves a centre by 0.1 eV, or by 0.3 for an early metal's d and 0.7 for a metal's p."}, "notes": ["Our DFT code projects the states on free atoms' orbitals, made orthogonal by Löwdin's method, and our own script averages over energy, so counts and shares are approximate.", "A shell's centre is the mean energy of the middle 80% of its filled states, over all its element's atoms, and its marks are the means around their 10% and 90% points. Its count includes its share of the bonds, so a formally empty shell has one too.", "Energies are from the Fermi level, and states are counted down to −12 eV, or −17 for Ga 4s and Ga 4p. A shell may have gaps between its marks, so its centre is a mean and needn't be a level. Weight in a distant band can pull a mark far out, and the centre too.", "Densities of states are of both spins, and are converged to about 5%, except beside narrow peaks and in dips. Those at the Fermi level are averaged over about 0.1 eV, so beside a steep edge they take in its tail.", "The rest of the states lies in shells that aren't named, such as most elements' outer s, or in no orbital, as between the atoms. Most metals' empty p shells aren't projected on, so their neighbours' counts and shares take in part of that weight.", "The empty d shell of Ca is projected on for the shares, and not for the counts.", "The d shell of Ca is wide enough to take in part of the neighbours' states, so its weight at the Fermi level can be too high."], "structure": {"cell": {"a": 4.039, "b": 8.84, "c": 5.524}, "sites": [["Ca", "4d", 0, 0.3021, 0], ["Ni", "2a", 0, 0, 0.2524], ["Rh", "2a", 0, 0, 0.7404], ["Ga", "2b", 0, 0.5, 0.5045]], "relaxed_in": "r²SCAN", "starting_structure": "a calculated one from the Open Quantum Materials Database"}, "values": {"filled_shells": {"Ni 3d": {"electrons_per_atom": 9.0, "centre_eV": -1.5, "lower_mark_eV": -2.5, "upper_mark_eV": -0.8}, "Rh 4d": {"electrons_per_atom": 8.7, "centre_eV": -2.17, "lower_mark_eV": -3.3, "upper_mark_eV": -1.0}, "Ga 4s": {"electrons_per_atom": 1.5, "centre_eV": -6.58, "lower_mark_eV": -7.7, "upper_mark_eV": -1.8}, "Ga 4p": {"electrons_per_atom": 2.6, "centre_eV": -2.74, "lower_mark_eV": -4.1, "upper_mark_eV": -0.6}}, "states_at_the_fermi_level_per_eV_per_atom": 0.5, "mean_states_per_eV_per_atom_in_ranges_from_the_fermi_level": {"−1.5 to 0 eV": 1.13, "−0.3 to 0 eV": 0.5, "0 to 0.3 eV": 0.5, "0 to 1.5 eV": 0.54}, "shares_at_the_fermi_level_percent": {"Ga 4p": 23, "Ca 3d": 20, "Ni 3d": 18, "Rh 4d": 17, "Ga 4s": 2, "the rest": 19}, "states_at_the_fermi_level_per_eV_per_atom_of_its_element": {"Ca 3d": 0.25, "Ni 3d": 0.46, "Rh 4d": 0.43, "Ga 4s": 0.048, "Ga 4p": 0.58}}, "ground_state": {"method": "r²SCAN", "program": "our DFT code", "energy_above_hull_meV_per_atom": 3, "magnetic_order": "none"}, "notes_on_the_results": {"notes": ["Within 1.5 eV of the Fermi level the density of states, per eV and atom and averaged over about 0.1 eV, is highest (3.36) at −1.45 eV. It stays above half of that from −1.73 to −1.27 eV, which reaches beyond those 1.5 eV. Within 1.5 eV of the Fermi level it is lowest (0.46) at +1.05 eV."]}, "run_times": {"this_property": ["Our DFT code, r²SCAN single point with density of states, 2 runs (5 atoms, 10×10×10 k-mesh, 18×18×18 k-mesh for the density of states): 37 s each on 16 vCPUs (AMD EPYC).", "Of these, the runs added for the analysis of the shells (methods run: r²SCAN) used 9.9 vCPU-minutes.", "Of these, the runs added for the analysis of the Fermi level (methods run: r²SCAN) used 9.9 vCPU-minutes.", "A calculation may also rest on runs that weren't added for it."]}}